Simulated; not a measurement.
{"formula": "LiPbP3O9", "space_group": "P-1", "property": "pair of antisites", "of": {"defect": "Li and Pb on each other's sites", "ends_as": "another defect, in which an exchanged atom lies far from the site that it was given", "charge": 0}, "method": {"name": "r²SCAN supercell, relaxed in a fixed cell", "program": "dft", "known_error": "It wasn't checked against measurement; in our tests larger cells changed it by up to 0.52 eV, and may change it by more where the two atoms aren't neighbours or leave their sites."}, "notes": ["Two nearby atoms of unlike elements, from among Li and Pb, were exchanged in a supercell of 112 atoms that repeats every 11.6 Å, and all atoms were relaxed in the fixed cell.", "Only the neutral defect was calculated, though in a crystal with a gap a charged one may cost less.", "The values leave out spin–orbit coupling.", "The remaining notes are on the crystal's structure and ground state.", "The gap in r²SCAN is typically 20 to 30% too narrow, by our tests.", "With spin–orbit coupling a gap in r²SCAN is usually too narrow, so it needn't be nearer the real one than the gap without."], "structure": {"cell": {"a": 6.793, "b": 7.267, "c": 7.432, "alpha": 83.64, "beta": 79.53, "gamma": 82.07}, "sites": [["Li", "2i", 0.04, 0.1739, 0.1724], ["Pb", "2i", 0.4754, 0.7699, 0.8476], ["P", "2i", 0.0857, 0.6132, 0.2163], ["P", "2i", 0.2664, 0.842, 0.4395], ["P", "2i", 0.3489, 0.2808, 0.7719], ["O", "2i", 0.1262, 0.7464, 0.0491], ["O", "2i", 0.1415, 0.4098, 0.2027], ["O", "2i", 0.1494, 0.3517, 0.6924], ["O", "2i", 0.18, 0.6675, 0.3829], ["O", "2i", 0.2047, 0.8498, 0.6417], ["O", "2i", 0.233, 0.0095, 0.3103], ["O", "2i", 0.3243, 0.1138, 0.908], ["O", "2i", 0.4332, 0.4334, 0.8417], ["O", "2i", 0.4922, 0.2255, 0.5839]], "relaxed_in": "r²SCAN", "starting_structure": "a measured one from the Crystallography Open Database"}, "values": {"energy_to_exchange_two_nearby_atoms_eV": 1.3}, "ground_state": {"method": "r²SCAN", "program": "dft", "energy_above_hull_meV_per_atom": 1, "magnetic_order": "none"}, "notes_on_the_results": {"notes": ["The cheapest pair is Li–Pb (3.50 Å), whose exchange takes 1.30 eV.", "The exchanged Li ends 1.0 Å from the site that it was given, so the energy is that of what the swap turns into, and not of a plain pair of antisites. The distances that shorten by 0.4 Å or more, to under 3.6 Å, are 1 Li–O from 2.51 to 1.90 Å, 2 Li–O from 2.72 to 2.04 Å, 1 Li–P from 3.23 to 2.79 Å, 1 Li–Pb from 3.95 to 3.33 Å, 1 Li–Pb from 4.31 to 3.43 Å, 1 O–Pb from 3.62 to 2.67 Å and 7 more, which may include new bonds. In all, 1 Pb and 1 Li move by 0.8 to 1.0 Å.", "The crystal's gap in r²SCAN is 5.24 eV, and the swap leaves no level deep in it, and no free electrons or holes. Its filled levels lie up to about 0.3 eV above the valence band.", "One Li lies 7.3 Å away, about as far as the supercell reaches, yet its bond to one O, which is 6.7 Å from the defect, goes from 2.15 to 2.26 Å. So the distortion may be that of the defect and its copies together, and a lone one's may differ. A learned potential (PET-OMat) gave DFT its first guesses, and found no other low minimum by pushing the atoms around this pair, leaving aside any in which it goes back. Also relaxed: Li–Pb (3.35 Å) from a pushed guess, 0.01 eV higher; Li–Pb (3.35 Å) from its first guess, 0.03 eV higher."]}, "run_times": {"this_property": ["The learned potential PET-OMat, relaxations of a supercell with an antisite pair (112 atoms, 2 defect positions): 6.6 min on 16 vCPUs (AMD EPYC).", "r²SCAN relaxation in a fixed cell, 4 runs (112 atoms, 8 k-points): from 56 s (8 steps) to 95 s (11 steps) on 16 vCPUs, summing to 5.1 min.", "r²SCAN single point, 11 runs: from 7 s (28 atoms, 32 k-points) to 63 s (112 atoms, 18 k-points) on 16 vCPUs, summing to 7.5 min.", "Together these used 5.1 vCPU-hours.", "Its runs, timed or not, include those on the perfect crystal."]}}